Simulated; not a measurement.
{"formula": "BaCdSbF", "space_group": "P4/nmm", "property": "spin–orbit splittings at the band edges", "method": {"name": "r²SCAN with spin–orbit coupling", "program": "dft", "known_error": "In our tests on 11 semiconductors with no atom heavier than tellurium, r²SCAN's split-off energies were typically 5% under the measured ones (in Carrier and Wei, arXiv:cond-mat/0403409), while its gaps are usually too narrow, and its spin splittings have had only one test against measurement (Sakano et al., arXiv:1205.3005)."}, "notes": ["The bands, and so the gap, were made self-consistent with spin–orbit coupling, with no atom moved.", "The crystal has an inversion, which with time reversal keeps every level twofold, so no band's spins are split.", "The remaining notes are on the crystal's structure and ground state.", "Without spin–orbit coupling, a narrow gap in r²SCAN+rVV10 of a compound of Sb, Te, Hg or Tl can be too wide as well as too narrow.", "With spin–orbit coupling a gap in r²SCAN+rVV10 is usually too narrow, so it needn't be nearer the real one than the gap without."], "caution": "Some of these results are doubtful; see the notes after them.", "structure": {"origin_choice": 2, "cell": {"a": 4.595, "c": 9.659}, "sites": [["Ba", "2c", 0.25, 0.25, 0.3601], ["Cd", "2a", 0.75, 0.25, 0], ["Sb", "2c", 0.25, 0.25, 0.8126], ["F", "2b", 0.75, 0.25, 0.5]], "relaxed_in": "r²SCAN+rVV10", "starting_structure": "a measured one from the Crystallography Open Database"}, "values": {"r²SCAN_gap_without_the_coupling_eV": 0.57, "r²SCAN_gap_with_the_coupling_eV": 0.37, "valence_top_at": "Γ", "conduction_bottom_at": "Γ", "valence_spin_splitting_meV": 0, "valence_spin_splitting_coefficient_α_eV_Å": 0, "conduction_spin_splitting_meV": 0, "conduction_spin_splitting_coefficient_α_eV_Å": 0}, "ground_state": {"method": "r²SCAN+rVV10", "program": "dft", "energy_above_hull_meV_per_atom": 0, "magnetic_order": "none"}, "notes_on_the_results": {"notes": ["Without the coupling, the valence edge at Γ has three levels within 877 meV. With it, the second pair of levels there lies 344 meV lower than the first, and the third 1.18 eV lower. The closest fit to one threefold level has a split-off energy of 597 meV. That doesn't count as a value, since levels so far apart may be unrelated, and fit by chance.", "Without the coupling, the conduction edge isn't a threefold level that lies clear of the other bands, so it gets no split-off energy."]}, "run_times": {"this_property": ["r²SCAN single point, 2 runs (8 atoms): 10 s (75 k-points) and 10 s (192 k-points) on 4 vCPUs.", "r²SCAN single point with band energies, 6 runs (8 atoms, 100 k-points): from 9 s (bands at 3 k-points) to 31 s (bands at 72 k-points) on 4 vCPUs, summing to 78 s.", "r²SCAN+SOC single point with band energies (8 atoms, 72 k-points, with a search for the band edges over many further k-points): 15 s on 16 vCPUs (AMD EPYC).", "Together these used 11 vCPU-minutes."]}}